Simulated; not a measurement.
{"property": "how strain changes a point defect's energies", "host": "rock-salt TiN", "formula": "TiN", "defect": "Zn on a site of Ti", "symbol": "Zn_Ti", "method": "Plane-wave PAW DFT, in a supercell of 128 sites with 6×6×6 k-points, Methfessel–Paxton smearing of 0.2 eV and the defect's own symmetry, at 0 K and without vibrations, dispersion or spin–orbit coupling. It started on that site and was rattled and relaxed, and no other site was searched. PBEsol relaxed the atoms to 0.005 eV/Å without strain, and to 0.01 at each strain of the series. r²SCAN and RPBE each moved the atoms again, without strain. Each method has its own lattice and elastic constants, and its cutoff's middle is 510 eV in PBEsol, 570 eV in r²SCAN and 510 eV in RPBE. Each relaxed cell was searched for lower electronic states of that symmetry. A strained one starts from the unstrained structure and magnetic order, so another form may come lower under strain. Dipoles come from the stress less the perfect supercell's, averaged over the defect's own symmetry.", "known_error": "On about 4×4×4 k-points the main method (PBEsol, or RPBE in Fe, Co and Ni) missed 63 measured volumes of solutes and vacancies in elemental metals by just over 25% of their mean size on average, with every clear sign right, which narrowly fails a mark that was set beforehand. It was worst in iron and for both vacancies that were checked, whose contractions came out about twice the measured ones. No compound was checked. The series' departures from straight lines depend on the k-mesh, and are unsure.", "definitions": "Strain and stress are positive in tension. The conventional cell's a lies along x and its b in the plane of x and y, and tensors are listed as xx, yy, zz, yz, xz and xy. The elastic dipole is minus the formation energy's slope in the strain, with the atoms' chemical potentials fixed. The relaxation volume is that energy's slope in the pressure, where 1 Å³ is 6.24 meV/GPa. It's the crystal's change of volume at a fixed number of sites. An atom's listed neighbours are only its nearest, and may leave out bonds that are over about a tenth longer. Under biaxial strain the crystal is a film on the named plane with a free face, and under uniaxial stress a bar along the named direction with free sides, both by linear elasticity.", "notes": [], "host_crystal": {"space_group": "Fm-3m", "a_b_c_Å": {"PBEsol": [4.204, 4.204, 4.204], "r²SCAN": [4.232, 4.232, 4.232], "RPBE": [4.274, 4.274, 4.274]}, "volume_per_atom_Å3": {"PBEsol": 9.29, "r²SCAN": 9.47, "RPBE": 9.76}, "bulk_modulus_GPa": {"PBEsol": 301, "r²SCAN": 296, "RPBE": 262}, "elastic_constants_in_PBEsol_GPa": {"C11": 644, "C12": 129, "C44": 173}}, "structure_in_PBEsol": {"point_group_within_0.04_Å": "m-3m", "in_words": "One Zn has 6 N at 2.13 Å, and lies on a site of Ti, which in the perfect crystal has 6 neighbours at a mean 2.10 Å.", "nearest_atoms_Å": ["Zn 0.00 0.00 0.00", "N 2.13 0.00 0.00", "N 0.00 0.00 -2.13", "N 0.00 0.00 2.13", "N 0.00 -2.13 0.00", "N 0.00 2.13 0.00", "N -2.13 0.00 0.00"]}, "Bader_charges_and_volumes_in_PBEsol": "Zn +1.13 e and 8.2 Å³; the perfect host's N -1.73 e and 10.8 Å³; the perfect host's Ti +1.73 e and 7.8 Å³", "elastic_dipole_eV": {"PBEsol": [1.8, 1.8, 1.8, 0.0, 0.0, 0.0], "r²SCAN": [1.5, 1.5, 1.5, 0.0, 0.0, 0.0], "RPBE": [2.1, 2.1, 2.1, 0.0, 0.0, 0.0]}, "relaxation_volume_Å3": {"PBEsol": 1.0, "r²SCAN": 0.8, "RPBE": 1.3}, "slopes_of_the_formation_energy": {"meV_per_%_of_biaxial_strain": {"(0 0 1)": {"PBEsol": -29, "r²SCAN": -23, "RPBE": -32}}, "meV_per_%_of_strain_under_uniaxial_stress": {"[1 0 0]": {"PBEsol": -12, "r²SCAN": -9, "RPBE": -13}}}, "agreement_of_the_methods": "Each of the defect's volumes and slopes has 3 methods. Of the 3 that aren't close to zero, they agree on every sign, and their range is a median 29% of the largest size.", "series_in_PBEsol": {"hydrostatic_pressure": {"volume_change_%": [-1.5, 0.0, 1.5], "pressure_GPa": [4.67, 0.0, -4.36], "defect": {"change_in_formation_energy_meV": [26, 0, -28], "mean_distance_from_Zn_to_its_6_nearest_N_Å": [2.123, 2.135, 2.147]}}, "biaxial_strain_on_(0 0 1)": {"strain_%": [-2.0, -1.0, 0.0, 1.0, 2.0], "stress_GPa": [-16.43, -7.69, 0.0, 6.76, 12.67], "volume_change_per_unit_strain": 1.6, "defect": {"change_in_formation_energy_meV": [34, 23, 0, -34, -79], "mean_distance_from_Zn_to_its_6_nearest_N_Å": [2.109, 2.122, 2.135, 2.149, 2.163]}}, "uniaxial_stress_along_[1 0 0]": {"strain_%": [-1.0, 0.0, 1.0], "stress_GPa": [-6.35, 0.0, 5.67], "volume_change_per_unit_strain": 0.67, "defect": {"change_in_formation_energy_meV": [9, 0, -15], "mean_distance_from_Zn_to_its_6_nearest_N_Å": [2.13, 2.135, 2.141]}}}, "run_times": ["PBEsol relaxation, in the DFT code (128 atoms): 68 s on 32 vCPUs (AMD EPYC 9755).", "PBEsol relaxation and search for lower states of the perfect supercell, in the DFT code (128 atoms): 64 s on 32 vCPUs (AMD EPYC).", "PBEsol relaxation and search for lower states, in the DFT code (128 atoms): 218 s on 32 vCPUs (AMD EPYC).", "PBEsol relaxations and searches for lower states under strain of the perfect supercell, in the DFT code, 3 runs (128 atoms): 137 to 483 s each on 32 vCPUs (AMD EPYC).", "PBEsol relaxations and searches for lower states under strain, in the DFT code, 3 runs (128 atoms): 1,012 to 1,246 s each on 32 vCPUs (AMD EPYC, Intel Xeon).", "r²SCAN relaxation and search for lower states of the perfect supercell, in the DFT code (128 atoms): 95 s on 32 vCPUs (AMD EPYC).", "r²SCAN relaxation and search for lower states, in the DFT code (128 atoms): 207 s on 32 vCPUs (AMD EPYC).", "RPBE relaxation and search for lower states of the perfect supercell, in the DFT code (128 atoms): 60 s on 32 vCPUs (AMD EPYC).", "RPBE relaxation and search for lower states, in the DFT code (128 atoms): 392 s on 32 vCPUs (Intel Xeon)."]}